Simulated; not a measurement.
{"formula": "Al2S3", "space_group": "I4_1/amd", "property": "elastic stiffness", "method": {"name": "r²SCAN, from the stresses under strains of about 1% with the atoms relaxed, at 0 K", "program": "dft", "known_error": "In our tests of r²SCAN on semiconductors and insulators without moments, the bulk modulus was typically 6% from the measured one (167 crystals), and the shear modulus 4%, mostly too high (57)."}, "notes": ["The constants are the independent ones, in Voigt's notation, with x along a and y in the plane of a and b.", "The first three moduli are a polycrystal's, as Hill's means of Reuss's and Voigt's bounds, and they give the sound speeds and the Debye temperature. The hydrostatic bulk modulus is a single crystal's, in the limit of zero pressure. The minimum conductivity is Cahill's estimate of what vibrations alone would carry in the same solid fully disordered, at high temperature, and isn't the crystal's.", "An elastically stable crystal can still have unstable vibrations.", "The remaining notes are on the crystal's structure and ground state.", "The gap in r²SCAN is typically 20 to 30% too narrow, by our tests."], "structure": {"origin_choice": 2, "cell": {"a": 7.05, "c": 29.953}, "sites": [["Al", "8c", 0, 0, 0], ["Al", "8e", 0, 0.25, 0.2047], ["Al", "16h", 0, 0.0206, 0.6683], ["S", "16h", 0, 0.0073, 0.7496], ["S", "16h", 0, 0.013, 0.078], ["S", "16h", 0, 0.0192, 0.4131]], "relaxed_in": "r²SCAN", "starting_structure": "a calculated one from the Materials Project"}, "values": {"bulk_modulus_GPa": 78.5, "shear_modulus_GPa": 44.9, "young_modulus_GPa": 113, "poisson_ratio": 0.26, "elastically_stable": true, "elastic_constants_GPa": {"C11": 154, "C12": 22.6, "C13": 59.2, "C33": 116, "C44": 63.1, "C66": 24.4}, "density_g_per_cm3": 2.68, "hydrostatic_bulk_modulus_GPa": 78.5, "bulk_modulus_bounds_GPa": [78.5, 78.5], "shear_modulus_bounds_GPa": [40.7, 49.0], "universal_anisotropy_index": 1.0, "bulk_over_shear_modulus": 1.75, "young_moduli_along_x_y_z_GPa": [123, 123, 76.4], "linear_compressibilities_along_x_y_z_per_TPa": [4.21, 4.21, 4.32], "longitudinal_sound_speed_km_per_s": 7.18, "transverse_sound_speed_km_per_s": 4.09, "mean_sound_speed_km_per_s": 4.55, "debye_temperature_K": 511, "minimum_lattice_thermal_conductivity_W_per_m_K": 1.2}, "measured": ["Measured on Al2S3 (β, disordered-vacancy wurtzite type, P63mc): density 2.495 g/cm³.", "Measured on Al2S3 (wurtzite, P63mc): density 2.55 g/cm³.", "Measured on Al2S3 (wurtzite): density 2550 kg/m³."], "ground_state": {"method": "r²SCAN", "program": "dft", "energy_above_hull_meV_per_atom": 0, "magnetic_order": "none"}, "run_times": {"this_property": ["r²SCAN relaxation in a fixed cell for the elastic constants, 5 runs (40 atoms, 25 k-points): from 36 s (5 steps) to 47 s (6 steps) on 16 vCPUs (Intel Xeon), summing to 3.7 min."]}}